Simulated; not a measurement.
{"formula": "Sc3CoGe2", "space_group": "Pnma", "property": "relaxed structure and formation energy", "method": {"name": "r²SCAN", "program": "dft", "known_error": "On magnetic metals in our tests, it missed measured formation enthalpies by 0.08 eV per atom and volumes by 2% on average. Its competing phases and elements may have used any of our builds. Put on one zero, their energies agreed within 0.13 meV per atom in nine of ten, but about one magnetic run in fifty ended in another state."}, "notes": ["A learned potential took the relaxation's first steps, and DFT finished it. No distortion of lower symmetry was looked for, except any that an order of spins or orbitals brings, so the crystal may be unstable against one.", "The hull is built from a list of measured and predicted phases of these elements, in the same method. Most of those were relaxed by a learned potential and then loosely by DFT, which in a few left the potential's cell as it was.", "In our tests the cohesive energies of 22 transition metals missed by 0.4 eV per atom on average, and a compound carries its elements' errors in proportion.", "The states at the Fermi level are averaged over about 0.1 eV.", "A label such as Sc1 counts that element's sites, in the structure's order.", "The formation energy is relative to hcp Sc (ferromagnetic in r²SCAN, unlike the real metal; the moments lower that metal by about 40 meV per Sc atom), ferromagnetic fcc Co (lower in r²SCAN than its usual form) and diamond Ge.", "Our list of phases has no other structure of this formula, so none was compared.", "r²SCAN puts the magnetic metals Cr, Fe and Co too low in energy beside many of their compounds, so one that has been made can seem unstable, most of all where that element is among its competing phases. In our tests, the formation energies of CoSb, Co₂P, Zr₂Co, HfCo₂, FeGe, FeSi and Cr₃Si lay about 0.1 to 0.2 eV per atom above measured ones, but those of Pt's alloys with Cr or Fe (CrPt₃, FePt, FePt₃ and Fe₃Pt) lay about as far below.", "r²SCAN can give a metal moments that are too large, or that the real one lacks, and can choose the wrong order."], "caution": "Some of these results are doubtful; see the notes after them.", "values": {"formation_energy_eV_per_atom": -0.745, "energy_above_hull_meV_per_atom": 44, "cohesive_energy_eV_per_atom": 4.84, "band_gap_eV": 0.0, "states_at_fermi_level_per_eV_per_atom": 0.43, "unenhanced_sommerfeld_coefficient_mJ_per_K2_per_mol_of_atoms": 1.02, "density_g_per_cm3": 5.12, "volume_Å3_per_atom": 18.34, "magnetic_order": "ferrimagnetic", "kind_of_order_is_decided_in_this_method": false, "net_moment_μB_per_formula_unit": 0.22, "dimensions_of_bonding": 3, "is_polar": false, "nearest_neighbours_Å": {"Co–Ge": 2.41, "Sc–Co": 2.61}, "neighbours": {"Sc1": "1 Co at 2.61 Å, 5 Ge (2 at 2.81, 2 at 2.82 and 1 at 2.90 Å) and 8 Sc at 3.49 to 3.72 Å", "Sc2": "2 Co at 2.67 Å, 5 Ge at 2.85 to 3.15 Å and 5 Sc (1 at 3.02, 2 at 3.31 and 2 at 3.54 Å)", "Sc3": "3 Co (2 at 2.74 and 1 at 2.84 Å), 5 Ge (2 at 2.76, 1 at 2.79 and 2 at 2.90 Å) and 5 Sc at 3.02 to 3.62 Å", "Co": "3 Ge (1 at 2.41 and 2 at 2.46 Å) and 6 Sc at 2.61 to 2.84 Å", "Ge1": "1 Co at 2.41 Å and 8 Sc (2 at 2.81, 5 at 2.90 and 1 at 3.15 Å)", "Ge2": "2 Co at 2.46 Å (110° apart) and 7 Sc at 2.76 to 2.87 Å"}, "shortest_distances_of_other_pairs_Å": {"Ge–Ge": 3.74}, "lowest_mixture_of_other_formulas": [{"formula": "Sc5Ge3", "space_group": "P6_3/mcm", "share_of_atoms": 0.571, "formation_energy_eV_per_atom": -0.919, "structure_is_from": "the Materials Project"}, {"formula": "ScCoGe", "space_group": "Pnma", "share_of_atoms": 0.357, "formation_energy_eV_per_atom": -0.686, "structure_is_from": "the Materials Project"}, {"formula": "ScCo2", "space_group": "Fd-3m", "share_of_atoms": 0.071, "formation_energy_eV_per_atom": -0.275, "structure_is_from": "the Materials Project"}], "energy_above_that_mixture_meV_per_atom": 44}, "structure": {"cell": {"a": 10.823, "b": 4.046, "c": 10.054}, "sites": [["Sc", "4c", 0.0511, 0.25, 0.1345], ["Sc", "4c", 0.231, 0.25, 0.8035], ["Sc", "4c", 0.3672, 0.25, 0.0653], ["Co", "4c", 0.1246, 0.25, 0.3816], ["Ge", "4c", 0.316, 0.25, 0.5043], ["Ge", "4c", 0.4935, 0.25, 0.8236]], "relaxed_in": "r²SCAN", "before_relaxation": {"source": "a calculated one from the Alexandria database", "space_group": "Pnma", "cell": {"a": 10.891, "b": 4, "c": 10.216}, "sites": [["Sc", "4c", 0.0532, 0.25, 0.131], ["Sc", "4c", 0.2306, 0.25, 0.7976], ["Sc", "4c", 0.3733, 0.25, 0.0589], ["Co", "4c", 0.127, 0.25, 0.3717], ["Ge", "4c", 0.3127, 0.25, 0.5009], ["Ge", "4c", 0.4923, 0.25, 0.8171]]}}, "notes_on_the_results": {"notes": ["The magnetic order is undecided, since the lowest states are too close to rank with confidence."]}, "run_times": {"relaxation_and_ground_state": ["The learned potential PET-OMat, first guess at the structure, which DFT may not use (24 atoms): 8 s on 4 vCPUs (Intel Xeon).", "r²SCAN single point, 4 runs (24 atoms, spin-polarised): from 47 s (24 k-points) to 16 min (216 k-points) on 4 vCPUs, summing to 19 min.", "r²SCAN single point, 12 runs: from 20 s (24 atoms, 96 k-points, spin-polarised, light settings) to 1.9 min (48 atoms, 112 k-points, spin-polarised) on 16 vCPUs, summing to 11 min.", "r²SCAN single point, 2 runs (spin-polarised): 5 s (24 atoms, 224 k-points) and 5 s (48 atoms, 54 k-points, light settings) on one H100 GPU.", "r²SCAN relaxation (24 atoms, 90 k-points, spin-polarised, 6 steps): 4.4 min on 4 vCPUs (Intel Xeon 6975P-C).", "r²SCAN relaxation (48 atoms, 112 k-points, spin-polarised, 5 steps): 13 s on one H100 GPU.", "r²SCAN single point with band energies (24 atoms, 224 k-points, bands at 117 k-points, spin-polarised): 1.8 min on 16 vCPUs (AMD EPYC).", "Together these used 5.0 vCPU-hours and 23 s of an H100."]}}